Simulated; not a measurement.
{"formula": "K2VS2F", "space_group": "P-3m1", "property": "magnetic ordering temperature, exchange couplings and magnons", "method": {"name": "r²SCAN fit to collinear orders' energies, with a classical Monte Carlo", "program": "The DFT code and UppASD 6.0.2", "known_error": "On insulators in our tests, it came within a quarter of the measured ordering temperature for 8 of 17, and was mostly too high."}, "notes": ["These values belong to the calculated collinear order, which may well not be the real one, and another order would have others.", "The couplings are from the energies of collinear orders, with the relaxed crystal held. 10 runs were made, in cells of up to 24 atoms. The k-meshes have 36 to 144 points. The order's distortion, which is averaged out of the structure, is left out of these runs too. It lowers the calculated order, so the model can understate that order's stability and its ordering temperature.", "The Curie–Weiss temperature is much rougher than an ordering temperature, and can have the wrong sign where couplings compete.", "A coupling's neighbours are the number of such pairs that an atom of its first site has, on average.", "With the same couplings, quantum spins S would have mean-field and Curie–Weiss temperatures (S + 1)/S times as large as these classical ones.", "The remaining notes are on the crystal's structure and ground state.", "r²SCAN can choose the wrong magnetic order, or give one to a crystal that really has none."], "caution": "Some of these results are doubtful; see the notes after them.", "values": {"curie_temperature_K": 81, "mean_field_temperature_K": 172, "curie_weiss_temperature_K": 172, "model_keeps_the_order": true, "magnon_bandwidth_meV": 67, "mean_spins_with_what_they_induce_μB": {"V": 2.0}, "chief_couplings": [{"pair": "V–V", "distance_Å": 3.69, "neighbours": 6, "J_meV": 7.42}]}, "structure": {"cell": {"a": 3.693, "c": 20.429}, "sites": [["K", "1a", 0, 0, 0], ["K", "1b", 0, 0, 0.5], ["K", "2d", "1/3", "2/3", 0.1534], ["V", "2d", "1/3", "2/3", 0.6733], ["S", "2c", 0, 0, 0.2637], ["S", "2d", "1/3", "2/3", 0.3896], ["F", "2d", "1/3", "2/3", 0.9234]], "relaxed_in": "r²SCAN", "starting_structure": "a calculated one, made by putting other elements into a structure from the Materials Project or the Crystallography Open Database and relaxing it with the learned potential PET-OMat"}, "ground_state": {"method": "r²SCAN", "program": "dft", "energy_above_hull_meV_per_atom": 34, "magnetic_order": "ferromagnetic", "kind_of_order_is_decided_in_this_method": false}, "notes_on_the_results": {"notes": ["They are fitted to E = −Σ J e·e over pairs of unit vectors, so a positive J favours parallel spins. There are 3 couplings, out to 13.5 Å, which take in those of longer bonds. Of the couplings, 2 are too small to tell from none, and taken as none. The fit has no separate term for 2 bonds within that reach, the shortest at 6.40 Å, so their couplings are either missing or taken in by others. The model lacks a coupling between spins two steps apart along a row of neighbours, at 7.4 Å, which no order in a merely doubled cell can show. The fit misses the energies by 0.07 meV per spin, where those energies span 30 meV per spin.", "All of one atom's couplings add up to: V +44.5 meV.", "In the model this order is stable against every small turn, so no spiral, canting or other order lies lower. But the coupling that the model lacks, two steps along a row, can turn such an order into a spiral, and usually lowers the ordering temperature. So a spiral isn't ruled out for the crystal.", "In one direction its order has next to no stiffness, since its layers or chains are hardly coupled or since couplings cancel, and a lone layer or chain of such spins never quite orders. So the Monte Carlo's figure is only an estimate: the temperature at which the order spreads across the finite sample that was simulated, or across one of its layers. Whether and where the real crystal orders would depend on its anisotropy and on quantum fluctuations, which are left out.", "The magnons are from linear spin-wave theory without anisotropy, and some spins twist almost freely, at least in one direction, so no stiffness is given for the long waves.", "The remaining notes are on the crystal's structure and ground state.", "The magnetic order is undecided, since the lowest states are too close to rank with confidence.", "A distortion to a lower symmetry strains the crystal by up to 2.4% and shifts atoms by up to 0.02 Å, which is averaged out in the structure that is given.", "Without a U, the gap in r²SCAN of a compound with moments on an open d shell can be several times too narrow."]}, "run_times": {"this_property": ["r²SCAN single point, 2 runs (12 atoms, 144 k-points, spin-polarised): 20 to 30 s each on 4 vCPUs (Intel Xeon).", "r²SCAN single point, 8 runs (24 atoms, spin-polarised): from 5 s to 26 s (both of those: 64 k-points) on 16 vCPUs, summing to 1.9 min.", "UppASD, classical Heisenberg Monte Carlo temperature scan with the model's ground state and spin waves (8 spins and 24 couplings per cell, supercells of some thousands of spins): 39 s on 16 vCPUs (AMD EPYC).", "Together these used 43 vCPU-minutes."]}}